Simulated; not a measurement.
{"formula": "Ca4BiNSe", "space_group": "Cmcm", "property": "refractive index and optical absorption", "method": {"name": "r²SCAN with spin–orbit coupling, by independent particles, with the shift that would give HSE06's gap without the coupling, and without excitons, local fields or phonons", "program": "dft", "known_error": "In our tests it missed 15 measured gaps of compounds of Tl, Pb or Bi by 0.4 eV on average, mostly too low, and eight refractive indices were 4% too high."}, "notes": ["Each transition is smeared by 0.1 eV, which limits how well an onset is placed.", "The remaining notes are on the crystal's structure and ground state.", "Without spin–orbit coupling, the gap in r²SCAN+rVV10 of a compound of Pb, Bi or Po can be far wider than the real one, as it is in PbTe and Bi₂Te₃.", "With spin–orbit coupling a gap in r²SCAN+rVV10 is usually too narrow, so it needn't be nearer the real one than the gap without."], "caution": "Some of these results are doubtful; see the notes after them.", "values": {"refractive_index_at_long_wavelengths": 2.68, "electronic_permittivity": 7.16, "refractive_index_at_589_nm": 3.09, "refractive_index_at_589_nm_by_polarisation": {"along a": 3.15, "along b": 3.02, "along c": 3.12}, "birefringence_at_long_wavelengths": 0.092, "birefringence_at_589_nm": 0.129, "abbe_number": null, "onset_of_direct_absorption_at_1_per_μm_eV": 1.6, "onset_above_band_gap_eV": 0.43, "onset_of_direct_absorption_at_10_per_μm_eV": 2.39, "direct_absorption_at_589_nm_per_μm": 6.4, "efficiency_of_an_ideal_solar_cell_0.5_μm_thick_by_direct_absorption_percent": 19.9}, "structure": {"cell": {"a": 6.67, "b": 15.609, "c": 6.694}, "sites": [["Ca", "4c", 0, 0.0895, 0.25], ["Ca", "4c", 0, 0.4051, 0.25], ["Ca", "8d", 0.25, 0.25, 0], ["Bi", "4c", 0, 0.6046, 0.25], ["N", "4c", 0, 0.247, 0.25], ["Se", "4c", 0, 0.8877, 0.25]], "relaxed_in": "r²SCAN+rVV10", "starting_structure": "a calculated one from the Alexandria database"}, "ground_state": {"method": "r²SCAN+rVV10", "program": "dft", "energy_above_hull_meV_per_atom": 92, "magnetic_order": "none"}, "notes_on_the_results": {"notes": ["Every transition is moved up by 0.33 eV, which without the coupling would make the least direct gap 1.78 eV, as in HSE06. The coupling narrows r²SCAN's least direct gap by 0.21 eV, to 1.24 eV, which the shift makes 1.57 eV. It narrows r²SCAN's band gap by 0.34 eV, and the same change turns the 1.52 eV in HSE06 into 1.17 eV.", "Some polarisation reaches 1 per μm at 1.57 eV, and at 1.85 eV all of them do, a spread of 0.28 eV. By axis, it is first reached at 1.58 eV along a, 1.85 eV along b and 1.57 eV along c.", "Up to 9 eV, the mean ε₂, smoothed by 0.1 eV, has peaks of 8.0 at 3.7 eV and 8.5 at 4.9 eV.", "Light of 589 nm lies above the direct gap, so the index there is the real part of a complex one, which we haven't tested and which can change fast with the wavelength. The mean index rises by 0.1710 from 656 to 486 nm, for an Abbe number of 12.2, which doesn't count, since the crystal absorbs at or near those wavelengths.", "Sunlight (AM1.5G) offers 41.4 mA/cm² above the band gap of 1.17 eV, of which a film 500 nm thick on a mirror, with no reflection at its front, absorbs 25.0 by direct transitions. With only the radiative loss of a perfect absorber with that gap, a film's efficiency would be 19.9%. With so indirect a gap a real film also absorbs with a phonon's help, as silicon does, and could be far more efficient.", "Without the coupling, by the same functional and shift, absorption would reach 1 per μm at 1.84 eV, which is 0.32 eV above its band gap of 1.52 eV; the spread between polarisations would be 0.31 eV; at 589 nm the absorption would be 4.1 per μm and the index 3.12; a film's efficiency would be 20.6%."]}, "run_times": {"this_property": ["r²SCAN single point, 2 runs (14 atoms): 9 s (36 k-points) and 19 s (120 k-points) on 4 vCPUs (AMD EPYC).", "r²SCAN single point with band energies (14 atoms, 36 k-points, bands at 51 k-points): 8 s on 16 vCPUs (AMD EPYC).", "r²SCAN single point with band energies (14 atoms, 36 k-points, bands at 8 k-points): 12 s on 4 vCPUs (AMD EPYC).", "HSE06 single point (14 atoms, 48 k-points): 21 s on 16 vCPUs (AMD EPYC).", "r²SCAN+SOC single point with band energies (14 atoms, 36 k-points, with a search for the band edges over many further k-points): 17 s on 16 vCPUs (AMD EPYC).", "r²SCAN+SOC single point with independent-particle optics (14 atoms, 300 k-points, 2,400-point k-mesh for the optics, 360 bands): 22 min on 16 vCPUs (AMD EPYC).", "r²SCAN single point with independent-particle optics (14 atoms, 300 k-points, 2,400-point k-mesh for the optics, 180 bands): 1.9 min on 16 vCPUs (AMD EPYC).", "r²SCAN single point with independent-particle optics (14 atoms, 75 k-points, 180 bands, k·p interpolation between the k-points): 84 s on 4 vCPUs (AMD EPYC).", "Together these used 6.8 vCPU-hours."]}}